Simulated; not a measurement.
{"material": "WIr₃ on BAs(001)", "family": "metallic compounds on III–V and II–VI semiconductors", "design": {"semiconductor": "BAs", "face": "(001)", "contact": "WIr3"}, "name": "WIr₃ on BAs(001)", "semiconductor": "BAs", "semiconductor_face": "(001)", "contact": "WIr3", "contact_structure": "relaxed from COD 1538094", "contact_space_group": "P6_3/mmc", "spin": "none, so any magnetic order is left out", "terminating_element": null, "segregated_element": null, "method": "Periodic cells of alternating semiconductor and contact, each with two interfaces and its own orientation of the contact, which takes the strain. The learned potential PET-MAD chose each cell's endings and arrangement. Our DFT code then relaxed all but the semiconductor's middle in r²SCAN (PAW, 480 eV). A barrier joins r²SCAN's Fermi level to the bulk's HSE06 band edges through the electrostatic potential in that middle, with spin–orbit coupling in the valence edge. It and the interface energy are means of the cell's two interfaces. The interface energy is against the bulk semiconductor and the strained contact, whose strain energy is the learned potential's, at the chemical potentials given, which are in the middle of any range that is left free, and against the pure element for any added atoms. That with no reservoir has each cell at the potentials that favour it least, of those that the two crystals allow. A relaxation has settled once its forces are under 0.12 eV/Å and the next step promises under 0.03 eV, or once they are under 0.35 eV/Å and two steps have gained under 0.03 eV.", "check_against_measurements": {"summary": "This method failed its comparison with measurements on such contacts. Against 47 published barriers of cleanly laid contacts on III–V crystals, nearly all pure metals and two on an antimony-covered face, it was 0.30 eV off (root mean square), and 0.19 eV too low on average. The difference between two contacts on one crystal was 0.22 eV off, which is worse than the 0.17 eV of predicting none, though the difference between two semiconductors under one metal did beat that. These compounds, the ordered alloys and interface energies are unchecked. So these values are this method's, and aren't known to be a real contact's.", "properties": {}}, "notes": ["arsenic's chemical potential is against its layers as r²SCAN relaxed them, which lie much further apart than in grey arsenic", "every interface is clean and at 0 K; the search lets the outer 3 to 4 Å of each crystal mix, which for a reactive metal can take up most or all of the contact, as that may be only 11 Å thick", "the search is short and can miss the lowest arrangement, and the barriers have no image lowering or band bending", "the k-mesh is shifted to leave out the zone's centre, so states at a band's very edge aren't sampled; a negative barrier means that the Fermi level lies in the band, and its size is rough", "VASP supplied the band edges' small steps from the k-mesh to the true extrema, and the spin–orbit shift"], "caution": "Some of these results are doubtful; see the notes after them.", "electron_barrier_eV": 1.29, "hole_barrier_eV": 0.47, "hse06_band_gap_eV": 1.76, "interface_energy_J_per_m2": 1.69, "interface_energy_with_no_reservoir_J_per_m2": 1.95, "values_are": "means over the cells", "cells_without_a_result": 0, "barrier_standard_error_eV": 0.14, "barrier_standard_error_is": "from the 0.14 eV by which such a contact's cells usually scatter", "chemical_potentials_against_the_elements_eV": {"B": -0.1, "As": -0.1, "W": -0.73, "Ir": -0.24}, "cells": [{"contact_face": "(10-11)", "contact_strains_percent": [2.4, -6.1], "area_angstrom2": 68.7, "formula": "As62B59Ir56W16", "electron_barrier_eV": 1.29, "hole_barrier_eV": 0.47, "interface_energy_J_per_m2": 1.69, "k_mesh": [4, 4, 1], "largest_force_eV_per_angstrom": 0.049, "relaxation_settled": true, "thickest_mixed_layer_angstrom": 2.0, "contact_atoms": 72, "contact_atoms_over_3.6_angstrom_from_the_semiconductors": 38, "structure_from_the_learned_potential": {"lattice_angstrom": [[-6.769, 0.0, 0.0], [-3.384, -10.154, 0.0], [0.463, -1.389, 39.754]], "species": ["W", "Ir", "Ir", "W", "W", "W", "Ir", "Ir", "B", "Ir", "Ir", "B", "B", "Ir", "Ir", "As", "Ir", "B", "Ir", "Ir", "Ir", "As", "As", "As", "As", "As", "As", "As", "B", "B", "B", "B", "B", "B", "As", "As", "As", "As", "As", "As", "B", "B", "B", "B", "B", "B", "As", "As", "As", "As", "As", "As", "B", "B", "B", "B", "B", "B", "As", "As", "As", "As", "As", "As", "B", "B", "B", "B", "B", "B", "As", "As", "As", "As", "As", "As", "B", "B", "B", "B", "B", "B", "As", "As", "As", "As", "As", "As", "B", "B", "B", "B", "B", "B", "As", "As", "As", "As", "As", "As", "B", "B", "B", "B", "B", "B", "As", "As", "As", "As", "As", "As", "B", "B", "B", "B", "B", "B", "As", "As", "As", "As", "As", "As", "B", "B", "B", "B", "B", "B", "As", "As", "As", "As", "As", "As", "Ir", "Ir", "Ir", "Ir", "Ir", "Ir", "Ir", "Ir", "B", "W", "Ir", "W", "Ir", "Ir", "W", "Ir", "W", "Ir", "Ir", "Ir", "Ir", "Ir", "Ir", "Ir", "Ir", "Ir", "Ir", "W", "W", "W", "W", "Ir", "Ir", "Ir", "Ir", "Ir", "Ir", "Ir", "Ir", "Ir", "Ir", "Ir", "Ir", "W", "W", "W", "W", "Ir", "Ir", "Ir", "Ir", "Ir", "Ir", "Ir", "Ir", "Ir", "Ir"], "cartesian_positions_angstrom": [[-8.003, -7.548, -13.978], [-3.902, -0.028, -13.964], [-2.12, -5.102, -13.961], [-2.917, -2.48, -13.754], [-4.434, -6.147, -13.36], [-6.284, -1.118, -13.3], [-5.317, -3.579, -13.259], [-3.631, -8.684, -13.251], [-7.755, -3.708, -12.61], [-6.862, -5.713, -12.302], [-6.153, -8.368, -12.272], [-3.07, -0.318, -12.019], [-4.736, -9.957, -11.924], [-3.093, -4.233, -11.593], [-1.624, -1.869, -11.587], [-8.619, -8.188, -11.5], [-4.314, -1.83, -11.394], [-5.05, -4.857, -11.401], [-6.451, -0.066, -10.772], [-6.507, -3.488, -10.738], [-3.794, -6.763, -10.69], [-6.142, -6.969, -10.256], [-3.298, -4.993, -9.128], [-3.5, -1.313, -9.048], [-6.753, -1.704, -9.03], [-3.469, -8.534, -8.976], [-6.684, -4.932, -8.889], [-6.801, -8.891, -8.753], [-1.737, -1.658, -7.87], [-8.438, -5.09, -7.835], [-4.965, -5.02, -7.794], [-5.101, -1.638, -7.758], [-8.532, -8.483, -7.735], [-5.091, -8.551, -7.683], [-1.716, -3.368, -6.653], [-8.449, -6.76, -6.61], [-5.048, -6.76, -6.61], [-5.038, -3.349, -6.594], [-1.685, -0.053, -6.521], [-8.521, -10.154, -6.516], [-6.754, -6.753, -5.408], [-6.769, -3.372, -5.428], [-3.372, -6.768, -5.396], [-3.371, -3.373, -5.385], [-3.404, -0.01, -5.363], [-6.791, -0.024, -5.318], [-6.77, -5.065, -4.207], [-6.77, -1.714, -4.173], [-3.381, -5.074, -4.195], [-3.383, -1.696, -4.177], [-6.765, -8.45, -4.196], [-3.387, -8.456, -4.18], [-5.077, -8.461, -2.992], [-5.077, -5.077, -2.992], [-8.461, -8.461, -2.992], [-8.461, -5.077, -2.992], [-1.692, -1.692, -2.992], [-5.077, -1.692, -2.992], [-5.077, -6.769, -1.795], [-5.077, -3.384, -1.795], [-8.461, -6.769, -1.795], [-1.692, -3.384, -1.795], [-5.077, -10.154, -1.795], [-8.461, -10.154, -1.795], [-6.769, 0.0, -0.598], [-3.384, -6.769, -0.598], [-3.384, 0.0, -0.598], [-6.769, -6.769, -0.598], [-6.769, -3.384, -0.598], [-3.384, -3.384, -0.598], [-3.384, -8.461, 0.598], [-3.384, -5.077, 0.598], [-6.769, -8.461, 0.598], [-6.769, -5.077, 0.598], [-6.769, -1.692, 0.598], [-3.384, -1.692, 0.598], [-5.077, -1.692, 1.795], [-8.461, -8.461, 1.795], [-1.692, -1.692, 1.795], [-5.077, -8.461, 1.795], [-5.077, -5.077, 1.795], [-8.461, -5.077, 1.795], [-5.077, 0.0, 2.992], [-8.461, -6.769, 2.992], [-1.692, 0.0, 2.992], [-5.077, -6.769, 2.992], [-5.077, -3.384, 2.992], [-1.692, -3.384, 2.992], [-3.386, -3.387, 4.191], [-3.387, -0.005, 4.183], [-6.769, -3.383, 4.189], [-6.769, 0.0, 4.186], [-3.384, -6.77, 4.188], [-6.77, -6.772, 4.187], [-3.39, -1.69, 5.384], [-6.773, -8.472, 5.376], [-6.771, -1.685, 5.386], [-3.382, -8.463, 5.381], [-3.382, -5.08, 5.39], [-6.766, -5.077, 5.381], [-5.081, -8.473, 6.562], [-1.7, -1.688, 6.577], [-8.451, -5.083, 6.582], [-5.079, -5.081, 6.583], [-8.459, -8.469, 6.581], [-5.081, -1.68, 6.588], [-5.1, -6.796, 7.756], [-1.69, -3.381, 7.764], [-5.08, -3.374, 7.772], [-8.454, -6.782, 7.776], [-5.068, -10.148, 7.774], [-8.455, -10.143, 7.807], [-3.408, -6.814, 8.911], [-3.378, -3.376, 8.956], [-6.778, -3.373, 8.963], [-6.735, -10.112, 8.987], [-6.766, -6.786, 9.002], [-0.016, -0.016, 9.0], [-3.487, -5.133, 10.065], [-3.293, -1.643, 10.152], [-6.823, -5.06, 10.158], [-3.404, -8.46, 10.17], [-6.714, -1.712, 10.222], [-6.756, -8.455, 10.278], [-1.813, -5.216, 11.224], [-4.943, -1.687, 11.339], [-5.152, -5.018, 11.35], [-8.529, -8.517, 11.4], [-1.632, -1.797, 11.409], [-5.016, -8.282, 11.448], [-2.203, -3.572, 12.338], [-4.69, -3.36, 12.495], [-8.789, -6.8, 12.562], [-4.826, -0.059, 12.582], [-5.336, -6.561, 12.69], [-4.544, -9.396, 13.145], [-1.087, -1.622, 13.515], [-7.225, -7.114, 14.287], [-6.537, -9.803, 14.366], [-1.625, -4.528, 14.51], [-3.933, -5.988, 14.596], [-5.563, -0.789, 14.82], [-3.026, -8.381, 14.881], [-4.654, -3.361, 14.922], [-2.248, -2.358, 15.021], [-6.178, -5.298, 15.816], [-7.002, -2.732, 15.963], [-1.086, -0.233, 15.953], [-5.348, -7.879, 16.009], [-3.493, -1.363, 16.449], [-7.763, -8.946, 16.455], [-8.624, -6.409, 16.457], [-2.746, -3.922, 16.687], [-3.308, -8.475, 17.588], [-5.03, -3.388, 17.646], [-5.851, -0.871, 17.648], [-4.203, -5.965, 17.605], [-5.722, -9.551, 18.162], [-7.41, -4.474, 18.152], [-1.503, -1.953, 18.188], [-6.598, -7.028, 18.17], [-8.068, -9.104, 19.256], [-2.993, -4.032, 19.322], [-3.835, -1.484, 19.269], [-8.916, -6.558, 19.243], [-3.708, -10.16, 19.818], [-5.408, -5.098, 19.825], [-6.248, -2.55, 19.85], [-4.555, -7.633, 19.805], [-6.052, -9.713, 20.89], [-7.739, -4.632, 20.915], [-1.817, -2.113, 20.942], [-6.886, -7.185, 20.902], [-5.066, -0.617, 21.474], [-3.372, -5.696, 21.471], [-4.219, -3.17, 21.522], [-9.281, -8.24, 21.465], [-0.648, -0.166, 22.543], [-5.715, -5.246, 22.572], [-6.554, -2.704, 22.599], [-4.849, -7.776, 22.549], [-3.062, -1.246, 23.123], [-8.114, -6.311, 23.091], [-2.167, -3.779, 23.176], [-7.25, -8.852, 23.108], [-5.436, -0.79, 24.219], [-3.683, -5.848, 24.212], [-4.522, -3.342, 24.254], [-2.836, -8.417, 24.191], [-1.012, -1.863, 24.798], [-6.052, -6.908, 24.742], [-6.906, -4.379, 24.878], [-5.21, -9.483, 24.788]]}, "structure_relaxed_in_r2scan": {"lattice_angstrom": [[-6.769, 0.0, 0.0], [-3.384, -10.154, 0.0], [0.47, -1.402, 39.81]], "species": ["W", "Ir", "Ir", "W", "W", "W", "Ir", "Ir", "B", "Ir", "Ir", "B", "B", "Ir", "Ir", "As", "Ir", "B", "Ir", "Ir", "Ir", "As", "As", "As", "As", "As", "As", "As", "B", "B", "B", "B", "B", "B", "As", "As", "As", "As", "As", "As", "B", "B", "B", "B", "B", "B", "As", "As", "As", "As", "As", "As", "B", "B", "B", "B", "B", "B", "As", "As", "As", "As", "As", "As", "B", "B", "B", "B", "B", "B", "As", "As", "As", "As", "As", "As", "B", "B", "B", "B", "B", "B", "As", "As", "As", "As", "As", "As", "B", "B", "B", "B", "B", "B", "As", "As", "As", "As", "As", "As", "B", "B", "B", "B", "B", "B", "As", "As", "As", "As", "As", "As", "B", "B", "B", "B", "B", "B", "As", "As", "As", "As", "As", "As", "B", "B", "B", "B", "B", "B", "As", "As", "As", "As", "As", "As", "Ir", "Ir", "Ir", "Ir", "Ir", "Ir", "Ir", "Ir", "B", "W", "Ir", "W", "Ir", "Ir", "W", "Ir", "W", "Ir", "Ir", "Ir", "Ir", "Ir", "Ir", "Ir", "Ir", "Ir", "Ir", "W", "W", "W", "W", "Ir", "Ir", "Ir", "Ir", "Ir", "Ir", "Ir", "Ir", "Ir", "Ir", "Ir", "Ir", "W", "W", "W", "W", "Ir", "Ir", "Ir", "Ir", "Ir", "Ir", "Ir", "Ir", "Ir", "Ir"], "cartesian_positions_angstrom": [[-7.994, -7.502, -14.004], [-3.856, 0.054, -14.102], [-2.116, -5.056, -14.033], [-2.938, -2.42, -13.781], [-4.451, -6.134, -13.39], [-6.194, -1.051, -13.348], [-5.284, -3.516, -13.263], [-3.645, -8.673, -13.283], [-7.721, -3.592, -12.724], [-6.907, -5.689, -12.348], [-6.19, -8.368, -12.347], [-3.105, -0.382, -12.151], [-4.745, -10.013, -12.007], [-3.142, -4.276, -11.652], [-1.662, -1.894, -11.579], [-8.633, -8.271, -11.503], [-4.31, -1.871, -11.349], [-5.073, -4.927, -11.412], [-6.46, -0.136, -10.792], [-6.51, -3.465, -10.774], [-3.76, -6.807, -10.706], [-6.129, -6.946, -10.346], [-3.289, -5.026, -9.149], [-3.497, -1.275, -9.048], [-6.774, -1.722, -9.016], [-3.438, -8.557, -8.991], [-6.674, -4.973, -8.918], [-6.796, -8.828, -8.781], [-1.736, -1.657, -7.867], [-8.436, -5.093, -7.85], [-4.957, -5.029, -7.821], [-5.104, -1.635, -7.773], [-8.529, -8.488, -7.741], [-5.073, -8.539, -7.711], [-1.716, -3.371, -6.653], [-8.449, -6.765, -6.612], [-5.039, -6.761, -6.62], [-5.037, -3.352, -6.611], [-1.689, -0.042, -6.53], [-8.524, -10.154, -6.519], [-6.748, -6.758, -5.417], [-6.767, -3.375, -5.434], [-3.369, -6.767, -5.396], [-3.372, -3.377, -5.393], [-3.403, -0.01, -5.368], [-6.793, -0.02, -5.322], [-6.77, -5.071, -4.213], [-6.772, -1.713, -4.178], [-3.381, -5.074, -4.197], [-3.385, -1.695, -4.182], [-6.766, -8.453, -4.198], [-3.388, -8.455, -4.182], [-5.077, -8.461, -2.992], [-5.077, -5.077, -2.992], [-8.461, -8.461, -2.992], [-8.461, -5.077, -2.992], [-1.692, -1.692, -2.992], [-5.077, -1.692, -2.992], [-5.077, -6.769, -1.795], [-5.077, -3.384, -1.795], [-8.461, -6.769, -1.795], [-1.692, -3.384, -1.795], [-5.077, -10.154, -1.795], [-8.461, -10.154, -1.795], [-6.769, 0.0, -0.598], [-3.384, -6.769, -0.598], [-3.384, 0.0, -0.598], [-6.769, -6.769, -0.598], [-6.769, -3.384, -0.598], [-3.384, -3.384, -0.598], [-3.384, -8.461, 0.598], [-3.384, -5.077, 0.598], [-6.769, -8.461, 0.598], [-6.769, -5.077, 0.598], [-6.769, -1.692, 0.598], [-3.384, -1.692, 0.598], [-5.077, -1.692, 1.795], [-8.461, -8.461, 1.795], [-1.692, -1.692, 1.795], [-5.077, -8.461, 1.795], [-5.077, -5.077, 1.795], [-8.461, -5.077, 1.795], [-5.077, 0.0, 2.992], [-8.461, -6.769, 2.992], [-1.692, 0.0, 2.992], [-5.077, -6.769, 2.992], [-5.077, -3.384, 2.992], [-1.692, -3.384, 2.992], [-3.386, -3.385, 4.194], [-3.388, -0.004, 4.184], [-6.769, -3.38, 4.192], [-6.77, 0.002, 4.189], [-3.383, -6.77, 4.19], [-6.769, -6.772, 4.19], [-3.394, -1.689, 5.389], [-6.772, -8.472, 5.38], [-6.774, -1.685, 5.393], [-3.383, -8.462, 5.386], [-3.382, -5.081, 5.392], [-6.767, -5.076, 5.384], [-5.082, -8.472, 6.568], [-1.706, -1.688, 6.585], [-8.451, -5.079, 6.586], [-5.08, -5.079, 6.587], [-8.459, -8.465, 6.586], [-5.083, -1.682, 6.597], [-5.1, -6.794, 7.762], [-1.694, -3.381, 7.776], [-5.079, -3.377, 7.784], [-8.455, -6.778, 7.782], [-5.072, -10.148, 7.782], [-8.458, -10.14, 7.811], [-3.408, -6.812, 8.92], [-3.381, -3.379, 8.972], [-6.778, -3.372, 8.974], [-6.742, -10.111, 8.998], [-6.768, -6.782, 9.008], [-0.016, -0.009, 9.002], [-3.481, -5.14, 10.09], [-3.288, -1.648, 10.164], [-6.825, -5.06, 10.163], [-3.411, -8.458, 10.177], [-6.702, -1.702, 10.221], [-6.763, -8.452, 10.288], [-1.807, -5.216, 11.248], [-4.94, -1.679, 11.356], [-5.163, -5.022, 11.376], [-8.543, -8.505, 11.426], [-1.612, -1.792, 11.422], [-5.027, -8.278, 11.467], [-2.16, -3.559, 12.364], [-4.672, -3.362, 12.503], [-8.789, -6.789, 12.585], [-4.834, -0.062, 12.601], [-5.355, -6.576, 12.702], [-4.519, -9.409, 13.128], [-1.071, -1.621, 13.506], [-7.242, -7.149, 14.32], [-6.519, -9.823, 14.394], [-1.608, -4.582, 14.534], [-3.882, -6.002, 14.548], [-5.538, -0.785, 14.857], [-3.019, -8.376, 14.909], [-4.631, -3.378, 14.942], [-2.182, -2.303, 15.079], [-6.166, -5.283, 15.794], [-6.985, -2.723, 15.967], [-1.067, -0.213, 15.948], [-5.354, -7.861, 16.035], [-3.482, -1.367, 16.506], [-7.755, -8.949, 16.451], [-8.598, -6.417, 16.521], [-2.725, -3.924, 16.667], [-3.313, -8.469, 17.62], [-5.009, -3.388, 17.646], [-5.844, -0.859, 17.656], [-4.194, -5.952, 17.616], [-5.718, -9.567, 18.176], [-7.396, -4.485, 18.167], [-1.471, -1.956, 18.18], [-6.559, -7.02, 18.198], [-8.054, -9.072, 19.275], [-2.975, -3.993, 19.338], [-3.821, -1.463, 19.275], [-8.901, -6.53, 19.237], [-3.698, -10.149, 19.817], [-5.394, -5.092, 19.828], [-6.221, -2.546, 19.864], [-4.537, -7.629, 19.841], [-6.056, -9.689, 20.915], [-7.73, -4.599, 20.935], [-1.797, -2.075, 20.928], [-6.877, -7.152, 20.903], [-5.044, -0.601, 21.485], [-3.343, -5.67, 21.471], [-4.187, -3.153, 21.536], [-9.253, -8.216, 21.478], [-0.616, -0.13, 22.523], [-5.698, -5.214, 22.58], [-6.546, -2.667, 22.61], [-4.835, -7.746, 22.558], [-3.022, -1.216, 23.099], [-8.111, -6.289, 23.108], [-2.15, -3.771, 23.21], [-7.242, -8.83, 23.138], [-5.437, -0.759, 24.228], [-3.701, -5.814, 24.243], [-4.506, -3.296, 24.245], [-2.829, -8.357, 24.216], [-0.972, -1.845, 24.824], [-6.038, -6.888, 24.753], [-6.886, -4.356, 24.925], [-5.2, -9.458, 24.765]]}}], "notes_on_the_results": {"notes": ["in cell 1 the two interfaces together are rich in the semiconductor's anions, as the search could choose among a face's endings and add atoms; a real contact with fewer to draw on could have another barrier", "in its cell the two crystals have mixed, so the interface isn't abrupt: the barrier there is that of the mixed layer found, and not of the contact's own crystal and face, and the interface energy includes the heat of that reaction, as far as this thin cell and short search let it go", "the search could add or remove atoms at the chemical potentials given, as if from a reservoir, and the interface energy includes what that gained; had the two crystals been their only source, with pure elements left over, the same cells would give 1.95 J/m², or less if those elements reacted in turn"]}, "run_times": ["structure search with the learned potential PET-MAD (193 atoms): 1,227 s on 16 vCPUs (AMD EPYC).", "r²SCAN relaxation in our DFT code (193 atoms): 751 s on 16 vCPUs (AMD EPYC).", "r²SCAN single point in our DFT code (193 atoms): 715 s on 60 vCPUs (Intel Xeon)."]}